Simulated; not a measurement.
{"formula": "PbPtF6", "space_group": "R-3m", "property": "orbital make-up of the electronic states", "method": {"name": "r²SCAN, with Löwdin's projections of the states", "program": "our DFT code", "known_error": "In our tests on 61 crystals, our DFT code and VASP agreed within 0.05 eV on a centre and 1 point on a share nine times in ten, but another choice of orbitals often changes a share by 10 to 60% of itself, and typically moves a centre by 0.1 eV, or by 0.3 for an early metal's d and 0.7 for a metal's p."}, "notes": ["Our DFT code projects the states on free atoms' orbitals, made orthogonal by Löwdin's method, and our own script averages over energy, so counts and shares are approximate.", "A shell's centre is the mean energy of the middle 80% of its filled states, over all its element's atoms, and its marks are the means around their 10% and 90% points. Its count includes its share of the bonds, so a formally empty shell has one too.", "What a shell has below the lowest energy that is counted, as in the 2s bands of N, O and F, is left out, so its count can be short.", "Energies are from the valence-band top, and states are counted down to −12 eV, or −17 for Pb 6s. A shell may have gaps between its marks, so its centre is a mean and needn't be a level. Weight in a distant band can pull a mark far out, and the centre too.", "The shares of the highest filled and the lowest empty state are means over any states that are degenerate with them. Those within 0.3 eV can differ, since a flatter band nearby can outweigh that state.", "The rest of the states lies in shells that aren't named, such as most elements' outer s, or in no orbital, as between the atoms. Most metals' empty p shells aren't projected on, so their neighbours' counts and shares take in part of that weight.", "These states are calculated without spin–orbit coupling, which would split Pb 6p and Pt 5d.", "The remaining notes are on the crystal's structure and ground state.", "A real form can lie above another if it is made at high pressure or temperature. DFT can also misrank two forms, as r²SCAN puts rutile above anatase, and hcp Co above bcc.", "In our tests on compounds of Rh, Ir, Pd, Pt or Au with oxygen or a halogen, the gap in r²SCAN was typically 30 to 50% narrower than HSE06's, which may itself be too wide.", "With spin–orbit coupling a gap in r²SCAN is usually too narrow, so it needn't be nearer the real one than the gap without."], "caution": "The crystal's structure or ground state is in some doubt; see the notes after the results.", "values": {"filled_shells": {"Pb 6s": {"electrons_per_atom": 1.9, "centre_eV": -5.19, "lower_mark_eV": -7.5, "upper_mark_eV": -1.9}, "Pb 6p": {"electrons_per_atom": 0.6, "centre_eV": -4.07, "lower_mark_eV": -6.5, "upper_mark_eV": -0.9}, "Pt 5d": {"electrons_per_atom": 7.4, "centre_eV": -3.29, "lower_mark_eV": -6.6, "upper_mark_eV": -0.3}, "F 2p": {"electrons_per_atom": 5.5, "centre_eV": -3.62, "lower_mark_eV": -6.2, "upper_mark_eV": -1.6}}, "shares_within_0.3_eV_of_the_valence_band_top_percent": {"Pt 5d": 48, "F 2p": 47, "Pb 6s": 2, "Pb 6p": 1, "the rest": 1}, "shares_within_0.3_eV_of_the_conduction_band_bottom_percent": {"Pt 5d": 54, "F 2p": 28, "Pb 6p": 10, "the rest": 8}, "shares_of_the_highest_filled_state_percent": {"F 2p": 49, "Pt 5d": 42, "Pb 6s": 8, "the rest": 1}, "shares_of_the_lowest_empty_state_percent": {"Pt 5d": 54, "F 2p": 23, "Pb 6p": 14, "the rest": 10}}, "structure": {"cell": {"a": 7.294, "c": 7.094}, "sites": [["Pb", "3a", 0, 0, 0], ["Pt", "3b", 0, 0, 0.5], ["F", "18h", 0.1184, 0.8816, 0.6743]], "relaxed_in": "r²SCAN", "starting_structure": "a calculated one from the Materials Project"}, "ground_state": {"method": "r²SCAN", "program": "our DFT code", "energy_above_hull_meV_per_atom": 9, "magnetic_order": "none"}, "notes_on_the_results": {"notes": ["The remaining notes are on the crystal's structure and ground state.", "The crystal lies 9 meV per atom above another structure of this formula, one from our own calculations in space group R-3."]}, "run_times": {"this_property": ["Our DFT code, r²SCAN single point with density of states (8 atoms, 6×6×6 k-mesh, 12×12×12 k-mesh for the density of states): 7 s on 16 vCPUs (AMD EPYC)."]}}